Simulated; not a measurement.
{"formula": "CaLa2SnC", "space_group": "P4/mmm", "property": "relaxed structure and formation energy", "method": {"name": "r²SCAN", "program": "dft", "known_error": "On alloys and other crystals with few anions or none in our tests, it missed measured formation enthalpies by 0.05 eV per atom and volumes by 1.5% on average. Its competing phases and elements may have used any of our builds. Put on one zero, their energies agreed within 0.13 meV per atom in nine of ten, but about one magnetic run in fifty ended in another state."}, "notes": ["A learned potential took the relaxation's first steps, and DFT finished it. No distortion of lower symmetry was looked for, except any that an order of spins or orbitals brings, so the crystal may be unstable against one.", "The values with spin–orbit coupling rest on a further run, with no atom moved. All the others leave it out.", "The hull is built from a list of measured and predicted phases of these elements, in the same method. Most of those were relaxed by a learned potential and then loosely by DFT, which in a few left the potential's cell as it was.", "The states at the Fermi level are averaged over about 0.1 eV.", "Our list of phases has no other structure of this formula, so none was compared.", "r²SCAN puts grey tin, the reference for Sn, about 0.1 eV per atom too far below white tin, the metal (against the real difference in Mehl et al., arXiv:2010.07168). So a metal's formation energy can be about 0.1 eV too high for each Sn atom, as our fit to measured intermetallics also finds, with a wide scatter. That changes its energy above the hull only where elemental Sn is a competing phase."], "values": {"formation_energy_eV_per_atom": -0.59, "energy_above_hull_meV_per_atom": 5, "cohesive_energy_eV_per_atom": 4.75, "band_gap_eV": 0.0, "states_at_fermi_level_per_eV_per_atom": 0.16, "unenhanced_sommerfeld_coefficient_mJ_per_K2_per_mol_of_atoms": 0.37, "density_g_per_cm3": 5.44, "volume_Å3_per_atom": 27.4, "magnetic_order": "none", "formation_energy_with_spin_orbit_eV_per_atom": -0.592, "band_gap_with_spin_orbit_eV": 0.0, "states_at_fermi_level_with_spin_orbit_per_eV_per_atom": 0.16, "dimensions_of_bonding": 3, "is_polar": false, "nearest_neighbours_Å": {"Ca–C": 2.53, "La–C": 2.6, "La–Sn": 3.63}, "neighbours": {"Ca": "2 C at 2.53 Å (180° apart), 8 La at 3.63 Å and 4 Sn at 3.68 Å", "La": "2 C at 2.60 Å (180° apart), 4 Ca at 3.63 Å, 4 Sn at 3.63 Å and 4 La at 3.68 Å", "Sn": "8 La at 3.63 Å and 4 Ca at 3.68 Å [cuboctahedron]", "C": "2 Ca at 2.53 Å and 4 La at 2.60 Å [CCa₂La₄ octahedron]"}, "lowest_mixture_of_other_formulas": [{"formula": "La3SnC", "space_group": "Pm-3m", "share_of_atoms": 0.5, "formation_energy_eV_per_atom": -0.616, "structure_is_from": "the Materials Project"}, {"formula": "Ca2Sn", "space_group": "Pnma", "share_of_atoms": 0.3, "formation_energy_eV_per_atom": -0.766, "structure_is_from": "the Materials Project"}, {"formula": "LaC", "space_group": "P-1", "share_of_atoms": 0.2, "formation_energy_eV_per_atom": -0.287, "structure_is_from": "Alexandria"}], "energy_above_that_mixture_meV_per_atom": 5}, "structure": {"cell": {"a": 5.208, "c": 5.052}, "sites": [["Ca", "1a", 0, 0, 0], ["La", "2e", 0, 0.5, 0.5], ["Sn", "1c", 0.5, 0.5, 0], ["C", "1b", 0, 0, 0.5]], "relaxed_in": "r²SCAN", "before_relaxation": {"source": "a calculated one from the Alexandria database", "space_group": "P4/mmm", "cell": {"a": 5.198, "c": 5.069}, "sites": [["Ca", "1a", 0, 0, 0], ["La", "2e", 0, 0.5, 0.5], ["Sn", "1c", 0.5, 0.5, 0], ["C", "1b", 0, 0, 0.5]]}}, "notes_on_the_results": {"notes": ["The formation energy is relative to fcc Ca, double hcp La, grey Sn and graphite.", "No lower state came from starting with parallel or opposed spins.", "It has no gap, as the valence and conduction bands overlap, by at least 0.44 eV.", "With spin–orbit coupling it has no gap, as the valence and conduction bands overlap by at least 0.39 eV. Without it there is none, as they overlap by at least 0.44 eV. The two overlaps come from different k-points, so a change in them needn't all be the coupling's."]}, "run_times": {"relaxation_and_ground_state": ["The learned potential PET-MAD, first guess at the structure, which DFT may not use (5 atoms): 12 s on 4 vCPUs (Intel Xeon).", "r²SCAN single point, 11 runs: from 10 s (5 atoms, 250 k-points, light settings) to 23 s (10 atoms, 128 k-points, spin-polarised, light settings) on 4 vCPUs (AMD EPYC), summing to 2.4 min.", "r²SCAN relaxation (5 atoms, 250 k-points, 4 steps): 12 s on 4 vCPUs (AMD EPYC).", "r²SCAN single point with band energies, 3 runs (5 atoms, 320 k-points): from 7 s (bands at 6 k-points) to 12 s (bands at 168 k-points) on 4 vCPUs (AMD EPYC), summing to 28 s.", "r²SCAN single point with band energies (5 atoms, 320 k-points, bands at 486 k-points): 7 s on 16 vCPUs (Intel Xeon).", "r²SCAN single point with density of states (5 atoms, 128 k-points, 1,024-point k-mesh for the density of states): 14 s on 4 vCPUs (AMD EPYC).", "r²SCAN+SOC single point with density of states (5 atoms, 128 k-points, 1,024-point k-mesh for the density of states): 15 s on 16 vCPUs (AMD EPYC).", "r²SCAN+SOC single point with band energies (5 atoms, 128 k-points, bands at 12 k-points): 16 s on 4 vCPUs (AMD EPYC).", "Together these used 21 vCPU-minutes."]}}